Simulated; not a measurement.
{"formula": "Mg2Pd3Bi2", "space_group": "R3m", "property": "electric field gradients and quadrupole couplings", "method": {"name": "r²SCAN", "program": "our DFT code", "known_error": "In our tests on 74 crystals, 83 quadrupole couplings of various elements lay typically 10% from the measured ones, and within 25% four times in five, though small ones can be far off."}, "notes": ["The gradients are for atoms at rest. Vzz is the tensor's principal value of largest size. A coupling is the size of eQVzz/h, for the isotope's tabulated quadrupole moment Q (Stone, IAEA, INDC(NDS)-0833, 2021, and for Bi arXiv:2503.19488). A site's number counts its element's sites in the structure's order. The gradients are calculated with harder PAW data than usual, which can change the gradients at elements other than Bi by about a tenth.", "Spin–orbit coupling is left out, which can move the gradients at and beside Bi. In our tests it moved some heavy elements' by next to nothing, and Bi's in Bi₂Se₃ by over half."], "caution": "Some of these results are doubtful; see the notes after them.", "values": {"sites": {"Mg1": {"Vzz_1e21_V_per_m2": -1.18, "asymmetry": 0.0, "isotope": "25Mg", "quadrupole_coupling_size_MHz": 5.66, "highest_NQR_line_MHz": 1.7}, "Mg2": {"Vzz_1e21_V_per_m2": 1.18, "asymmetry": 0.0, "isotope": "25Mg", "quadrupole_coupling_size_MHz": 5.68, "highest_NQR_line_MHz": 1.7}, "Pd1": {"Vzz_1e21_V_per_m2": 0.51, "asymmetry": 0.0, "isotope": "105Pd", "quadrupole_coupling_size_MHz": 8.12, "highest_NQR_line_MHz": 2.44}, "Pd2": {"Vzz_1e21_V_per_m2": -0.79, "asymmetry": 0.0, "isotope": "105Pd", "quadrupole_coupling_size_MHz": 12.7, "highest_NQR_line_MHz": 3.8}, "Pd3": {"Vzz_1e21_V_per_m2": null}, "Bi1": {"Vzz_1e21_V_per_m2": -4.85, "asymmetry": 0.0, "Vzz_axis": "along c (towards a neighbouring Pd)", "isotope": "209Bi", "quadrupole_coupling_size_MHz": 49.4, "highest_NQR_line_MHz": 8.24}, "Bi2": {"Vzz_1e21_V_per_m2": 1.62, "asymmetry": 0.0, "Vzz_axis": "along c (towards a neighbouring Pd)", "isotope": "209Bi", "quadrupole_coupling_size_MHz": 16.5, "highest_NQR_line_MHz": 2.75}}}, "structure": {"cell": {"a": 4.65, "c": 22.575}, "sites": [["Mg", "3a", 0, 0, 0], ["Mg", "3a", 0, 0, 0.4927], ["Pd", "3a", 0, 0, 0.1232], ["Pd", "3a", 0, 0, 0.6203], ["Pd", "3a", 0, 0, 0.8711], ["Bi", "3a", 0, 0, 0.25], ["Bi", "3a", 0, 0, 0.744]], "relaxed_in": "r²SCAN", "starting_structure": "a calculated one from the Open Quantum Materials Database"}, "ground_state": {"method": "r²SCAN", "program": "our DFT code", "energy_above_hull_meV_per_atom": 40, "magnetic_order": "none"}, "notes_on_the_results": {"notes": ["In 10²¹ V/m², Vzz comes out as +0.25 (asymmetry 0.00) at Pd3. That isn't given as a value, since it changes much with the k-points.", "At Bi1, a coarser mesh of k-points changes the gradient by 6%.", "At Bi2, a coarser mesh of k-points changes the gradient by 24%.", "By Löwdin's projections, Bi1's p orbital along the axis of Vzz holds 1.28 electrons, and the two across it 1.23 each on average; Bi2's p orbital along the axis of Vzz holds 1.27 electrons, and the two across it 1.31 each on average. These counts move charge from anions to cations, so they compare only between sites with like neighbours, and to about 0.03 electron. In our tests an imbalance of under 0.2 electron followed the gradient poorly.", "The gradient at Pd1 and Pd2 is what is left of large parts that cancel. In our repeats of gradients over 0.3 × 10²¹ V/m² that passed our other checks, our DFT code's and VASP's sizes differed by over a quarter at 3 of 36 sites of Pd and 12 of 55 of Pt.", "At Mg1, Mg2, Pd1 and Pd2, a coarser mesh of k-points may change the gradient by up to a quarter, or by 0.04 × 10²¹ V/m² where it is small."]}, "run_times": {"this_property": ["Our DFT code, r²SCAN single point with electric field gradients (7 atoms, 2,916 k-points, 800 eV cutoff): 46 s on 16 vCPUs (AMD EPYC).", "Our DFT code, r²SCAN single point with electric field gradients (7 atoms, 1,372 k-points, 800 eV cutoff): 68 s on 4 vCPUs (AMD EPYC).", "Our DFT code, r²SCAN single point (7 atoms, 784 k-points): 32 s on 4 vCPUs (Intel Xeon).", "Together these used 19 vCPU-minutes."]}}